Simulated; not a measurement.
{"formula": "RuCl2F5", "space_group": "P-1", "property": "Bader charges", "method": {"name": "r²SCAN+rVV10, with Bader's analysis of the density", "program": "our DFT code", "known_error": "In our tests on over 100 crystals, our DFT code's and VASP's mean charges of an element differed by 0.01 e in the median, and by about 0.3 e at most, in perchlorates, where our DFT code's match a calculation with all the electrons."}, "notes": ["Sites are numbered by element in the order of the structure's list, and are given only where an element's atoms differ by 0.05 e or more.", "A Bader charge is not an oxidation state: in a salt it's usually smaller, and in an alloy it also counts how the atoms share the space.", "Our own script averages the atoms' charges, and gives any maximum of the density on a bond between two like atoms of a non-metal or metalloid to those atoms.", "Electrons between the atoms, as in an electride, count as an atom's unless the density has a maximum there.", "The remaining notes are on the crystal's structure and ground state.", "Without a U, r²SCAN+rVV10 can turn an insulating oxide or halide with moments into a metal.", "r²SCAN+rVV10 can give a metal moments that are too large, or that the real one lacks, and can choose the wrong order."], "caution": "The crystal's structure or ground state is in some doubt; see the notes after the results.", "structure": {"cell": {"a": 6.106, "b": 7.328, "c": 7.138, "alpha": 96.05, "beta": 81.33, "gamma": 63.02}, "sites": [["Ru", "1a", 0, 0, 0], ["Ru", "1c", 0, 0.5, 0], ["Cl", "2i", 0.3419, 0.0549, 0.454], ["Cl", "2i", 0.3876, 0.4887, 0.4184], ["F", "2i", 0.0435, 0.9007, 0.7411], ["F", "2i", 0.0929, 0.7205, 0.0619], ["F", "2i", 0.1129, 0.3955, 0.2133], ["F", "2i", 0.3184, 0.3375, 0.8463], ["F", "2i", 0.3328, 0.937, 0.9571]], "relaxed_in": "r²SCAN+rVV10", "starting_structure": "a calculated one from the Alexandria database"}, "values": {"mean_charges_e": {"Ru": 2.44, "Cl": 0.11, "F": -0.53}, "charges_of_unlike_sites_e": {"F1": -0.52, "F2": -0.58, "F3": -0.54, "F4": -0.52, "F5": -0.5}, "mean_basin_volumes_Å3": {"Ru": 9.7, "Cl": 26.8, "F": 14.6}}, "ground_state": {"method": "r²SCAN+rVV10", "program": "our DFT code", "energy_above_hull_meV_per_atom": 54, "magnetic_order": "ferrimagnetic", "kind_of_order_is_decided_in_this_method": false}, "notes_on_the_results": {"notes": ["The remaining notes are on the crystal's structure and ground state.", "The crystal's relaxation began in space group P-1 with 8 atoms in the primitive cell, and didn't keep that symmetry.", "The pattern of the opposed spins is in doubt, since the order that was lowest in rougher runs seems to lack a change of structure by which the ground state gained.", "The ground state leaves out spin–orbit coupling, which is strong on Ru, and can change or remove the moments, and with them the order and any gap."]}, "run_times": {"this_property": ["Our DFT code, r²SCAN+rVV10 single point with Bader charges (16 atoms, 360 k-points, spin-polarised): 2.3 min on 16 vCPUs (Intel Xeon)."]}}